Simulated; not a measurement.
{"formula": "Sc8RhGa3", "space_group": "P6_3mc", "property": "relaxed structure and formation energy", "method": {"name": "r²SCAN", "program": "dft", "known_error": "On alloys and other crystals with few anions or none in our tests, it missed measured formation enthalpies by 0.05 eV per atom and volumes by 1.5% on average. Its competing phases and elements may have used any of our builds. Put on one zero, their energies agreed within 0.13 meV per atom in nine of ten, but about one magnetic run in fifty ended in another state."}, "notes": ["A learned potential took the relaxation's first steps, and DFT finished it. No distortion of lower symmetry was looked for, except any that an order of spins or orbitals brings, so the crystal may be unstable against one.", "The hull is built from a list of measured and predicted phases of these elements, in the same method. Most of those were relaxed by a learned potential and then loosely by DFT, which in a few left the potential's cell as it was.", "In our tests the cohesive energies of 22 transition metals missed by 0.4 eV per atom on average, and a compound carries its elements' errors in proportion.", "A label such as Sc1 counts that element's sites, in the structure's order.", "The formation energy is relative to hcp Sc (ferromagnetic in r²SCAN, unlike the real metal; the moments lower that metal by about 40 meV per Sc atom), fcc Rh and α-Ga.", "Our list of phases has no other structure of this formula, so none was compared."], "caution": "Some of these results are doubtful; see the notes after them.", "values": {"formation_energy_eV_per_atom": -0.615, "energy_above_hull_meV_per_atom": 0, "cohesive_energy_eV_per_atom": 4.46, "band_gap_eV": 0.0, "states_at_fermi_level_per_eV_per_atom": 0.14, "unenhanced_sommerfeld_coefficient_mJ_per_K2_per_mol_of_atoms": 0.33, "density_g_per_cm3": 4.55, "volume_Å3_per_atom": 20.44, "magnetic_order": "none", "dimensions_of_bonding": 3, "is_polar": true, "nearest_neighbours_Å": {"Sc–Rh": 2.58, "Sc–Ga": 2.75}, "neighbours": {"Sc1": "6 Ga (3 at 3.08 and 3 at 3.16 Å) and 8 Sc (3 at 3.15, 2 at 3.19 and 3 at 3.29 Å)", "Sc2": "1 Rh at 2.58 Å, 3 Ga at 2.86 Å and 9 Sc (3 at 3.23, 3 at 3.31 and 3 at 3.45 Å)", "Sc3": "1 Rh at 2.67 Å, 4 Ga (2 at 2.75, 1 at 2.96 and 1 at 3.41 Å) and 7 Sc at 3.09 to 3.45 Å [distorted anticuboctahedron]", "Sc4": "1 Rh at 2.70 Å, 4 Ga (2 at 2.99 and 2 at 3.41 Å) and 8 Sc at 3.09 to 3.32 Å", "Rh": "7 Sc (1 at 2.58, 3 at 2.67 and 3 at 2.70 Å)", "Ga": "11 Sc at 2.75 to 3.41 Å"}, "lowest_mixture_of_other_formulas": [{"formula": "Sc3Ga2", "space_group": "I4/mcm", "share_of_atoms": 0.577, "formation_energy_eV_per_atom": -0.643, "structure_is_from": "the Materials Project"}, {"formula": "Sc50Rh13Ga3", "space_group": "Fm-3", "share_of_atoms": 0.423, "formation_energy_eV_per_atom": -0.533, "structure_is_by_analogy": true}], "energy_above_that_mixture_meV_per_atom": -19}, "structure": {"cell": {"a": 9.429, "c": 6.371}, "sites": [["Sc", "2a", 0, 0, 0], ["Sc", "2b", "1/3", "2/3", 0.1203], ["Sc", "6c", 0.1711, 0.8289, 0.7733], ["Sc", "6c", 0.4715, 0.5285, 0.4825], ["Rh", "2b", "1/3", "2/3", 0.7159], ["Ga", "6c", 0.1642, 0.8358, 0.2379]], "relaxed_in": "r²SCAN", "before_relaxation": {"source": "a guess, made by putting other elements into another crystal's structure, and relaxing or resizing it with learned potentials", "space_group": "P6_3mc", "cell": {"a": 9.421, "c": 6.363}, "sites": [["Sc", "2a", 0, 0, 0], ["Sc", "2b", "1/3", "2/3", 0.1169], ["Sc", "6c", 0.1711, 0.8289, 0.7716], ["Sc", "6c", 0.4724, 0.5276, 0.4773], ["Rh", "2b", "1/3", "2/3", 0.7085], ["Ga", "6c", 0.1655, 0.8345, 0.2322]]}}, "notes_on_the_results": {"notes": ["The states at the Fermi level are averaged over about 0.1 eV. Its bands overlap so little that this average may be what gives it most of them, so they and the Sommerfeld coefficient are only rough.", "The relaxed crystal is itself among the listed phases, one built by analogy with a form of Er₈CoGa₃.", "No lower state came from starting with parallel or opposed spins.", "Any gap is under 0.05 eV, as the valence and conduction bands touch or nearly do. They are at most 0.01 eV apart.", "Its bands, in r²SCAN, touch or overlap only slightly, and that functional can close a real gap."]}, "run_times": {"relaxation_and_ground_state": ["The learned potential PET-MAD, first guess at the structure, which DFT may not use (24 atoms): 14 s on 4 vCPUs (AMD EPYC).", "r²SCAN single point, 2 runs (24 atoms): 37 s (96 k-points, light settings) and 62 s (36 k-points, spin-polarised) on 4 vCPUs (AMD EPYC).", "r²SCAN single point, 7 runs: from 19 s (24 atoms, 96 k-points, spin-polarised, light settings) to 82 s (48 atoms, 48 k-points, spin-polarised, light settings) on 16 vCPUs, summing to 4.0 min.", "r²SCAN relaxation (24 atoms, 96 k-points, 5 steps): 31 s on 16 vCPUs (AMD EPYC).", "r²SCAN single point with band energies, 3 runs (24 atoms, 150 k-points): from 26 s (bands at 24 k-points) to 1.8 min (bands at 166 k-points) on 16 vCPUs (AMD EPYC), summing to 2.9 min.", "Together these used 2.1 vCPU-hours."]}}